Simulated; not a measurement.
{"step": "SiCl(CH3)2* → SiClCH3* + CH3*", "face": "Ru(0001)", "about": "Part of a network of reactions for the thermal atomic layer deposition of Ru on itself. The slab was cut from the crystal at rev-vdW-DF2's lattice (a = 2.711, c = 4.276 Å), and is 6.4 Å thick, with its lowest 50% of atoms held. In rev-vdW-DF2's tests of this slab with Cl, CO and an adatom, a finer k-mesh than the energies' moved an energy of adsorption by up to 0.01 eV (0.5%), a wider cell (where the site was the same) by 0.01 eV (0.6%), and more held layers by 0.07 eV (3.3%), where the percentages are of those energies' mean size.", "method": "Plane-wave PAW DFT in our DFT code. rev-vdW-DF2 made the structures and vibrations, from starts that learned potentials proposed, and r²SCAN+rVV10, optB88-vdW and RPBE are single points on those structures. optB88-vdW is close kin to rev-vdW-DF2, so their agreement shows little, and RPBE has no dispersion, so it binds large fragments too weakly. A star marks what is adsorbed. Each fragment is alone in its cell on a clean face, where a film that grows is crowded and rough. Energies are electronic, with no zero-point energy unless they say so. The slab is Ru64, with its lowest 32 atoms held, in a cell of 1.02 nm² by 25 Å, with a dipole correction. Its k-mesh is 2×2 shifted for structures and 3×3 shifted for energies, which are extrapolated from a Gaussian smearing of 0.2 eV. Each energy had a search for lower electronic states. rev-vdW-DF2's also tested for a magnet, and the other methods have spin only where it found one. Wavenumbers are with the slab held still, so by the reduced mass the stretch of a bond to one of its atoms is too low, by up to about half where that atom is much the lighter. Reactants and products are each at their lowest found, and apart, from runs that aren't among those timed here. Atoms count as bonded within 1.22 times the sum of their covalent radii plus 0.1 Å, and hollows of different stacking aren't told apart.", "search": "The learned potential PET-MAD began 18 scans and 40 guesses with the bonds half made, and refined the lowest, which it also tried at 24 other places. Another learned potential climbed from 32 copies of the lowest tops. DFT tried 1 of the lowest paths, and a lower one may exist. Moves between sites and conformers are taken to be faster than the step. One calculator jumped between all these structures, which is the likely cause of any warning on its trajectory's energy.", "known_errors": ["Against 15 barriers of small molecules on Ru, Rh, Ir and NiAl, derived from measurements (three are those of functionals that match molecular beams, one of them RPBE), the mean absolute error was 0.41 eV (46% of the mean size) in rev-vdW-DF2, 0.50 (55%) in r²SCAN+rVV10, 0.35 (39%) in optB88-vdW and 0.16 (18%) in RPBE. On average rev-vdW-DF2 put the 7 from the gas 0.56 eV (77%) too low, the 5 splittings on the surface 0.29 eV (31%) too low and the 3 recombinations 0.28 eV (22%) too high. In rev-vdW-DF2, 29 differences between them of over 0.2 eV (0.87 on average) were 58% off, and 86% had the right sign. So rev-vdW-DF2 missed our pass mark (0.2 eV and 25%, with differences under 50% off and 85% right in sign). RPBE met it. Trends between faces are barely tested. No measured case had a halogen, a precursor or a large ligand, or was on Mo or a silicide.", "A random 162 steps were searched again on PET-MAD alone, about three times as hard and from another seed. In rev-vdW-DF2 its top was over 0.1 eV lower (about 14% of a typical barrier) in 24, and that much higher in 11. Only 10 of the lower ones were converged saddles that lead to the products, and those were at most 0.5 eV lower.", "As a test of the program alone, VASP made r²SCAN+rVV10 single points on the same structures for 1099 steps of smaller fragments without spin. Its barriers differed from our DFT code's by a mean 0.004 eV (0.6% of their mean size), and by at most 0.03."], "outcome": "The top is a saddle that was converged on DFT's forces, with a negative curvature along its mode. DFT relaxations from its two sides gave the structures before and after it. Those could stop at 0.05 eV/Å, so either may be a shelf and no true minimum.", "top_above_the_reactants_eV": {"rev-vdW-DF2": 0.26, "r²SCAN+rVV10": 0.2, "optB88-vdW": 0.38, "RPBE": 0.47, "range": "0.27 eV, 82% of their mean size (0.18 eV without RPBE)"}, "reaction_energy_eV": {"rev-vdW-DF2": -0.49, "r²SCAN+rVV10": -0.58, "optB88-vdW": -0.3, "RPBE": -0.23, "range": "0.35 eV, 88% of their mean size (0.28 eV without RPBE)", "signs": "agree"}, "rates": {"about": "By transition-state theory, at kT/h over the highest in free energy of the top and the two sides, with no tunnelling, diffusion or count of equivalent paths. Where two fragments meet, a constant is per site, and is to be multiplied by both coverages. The adsorbate's atoms vibrate harmonically on a rigid slab, with imaginary modes and those under 50 cm⁻¹ raised to that, which understates the entropy of what is loosely bound.", "°C": [200, 300, 400], "forward": {"rev-vdW-DF2_zero_point_change_to_the_top_eV": -0.04, "rev-vdW-DF2_prefactor_over_the_top_at_300_°C_per_s": "1.0e+12", "log10_rate_constant_per_s": {"rev-vdW-DF2": [9.7, 10.1, 10.4], "r²SCAN+rVV10": [10.3, 10.6, 10.8], "optB88-vdW": [8.4, 9.0, 9.5], "RPBE": [7.4, 8.3, 8.8], "range": [2.9, 2.3, 2.0], "range_without_RPBE": [1.9, 1.6, 1.3]}}, "backward": {"rev-vdW-DF2_zero_point_change_to_the_top_eV": 0.05, "rev-vdW-DF2_prefactor_over_the_top_at_300_°C_per_s": "3.3e+12", "log10_rate_constant_per_s": {"rev-vdW-DF2": [4.0, 5.5, 6.5], "r²SCAN+rVV10": [3.7, 5.2, 6.3], "optB88-vdW": [4.8, 6.2, 7.1], "RPBE": [4.5, 5.9, 6.9], "range": [1.1, 1.0, 0.8], "range_without_RPBE": [1.1, 1.0, 0.8]}}}, "in_rev-vdW-DF2": {"apart": {"SiCl(CH3)2*": "Si to 1 Ru; Cl to 1 Ru", "CH3*": "C to 3 Ru", "SiClCH3*": "Si to 3 Ru; Cl to 1 Ru"}, "along_the_path": {"before": {"eV_against_the_top_on_the_structures_mesh": -0.26, "parting_Si5–C6_Å": 1.9, "bonded": "Si to 2 Ru; Cl to 1 Ru"}, "top": {"eV_against_the_top_on_the_structures_mesh": 0.0, "parting_Si5–C6_Å": 2.21, "bonded": "Si to 3 Ru; C to 1 Ru; Cl to 1 Ru"}, "after": {"eV_against_the_top_on_the_structures_mesh": -0.43, "parting_Si5–C6_Å": 2.94, "bonded": "Si to 3 Ru; C to 2 Ru; H to 1 Ru; Cl to 1 Ru"}}, "at_the_top": {"bonds_to_the_slab_Å": {"Si5–Ru(s)": [2.35, 2.39, 2.85], "C6–Ru(s)": [2.31], "Cl10–Ru(s)": [2.51]}, "own_bonds_Å": {"C1–Si5": 1.88, "Si5–C6": 2.21, "Si5–Cl10": 2.26}, "bader_charge_e": 0.09, "bader_charges_e": {"C1": -0.7, "Si5": 1.71, "C6": -0.44, "Cl10": -0.65}, "work_function_eV": {"clean": 5.3, "with_it": 4.63}, "d_band_centre_of_the_bonded_atoms_when_clean_eV": -1.46, "largest_move_of_a_slab_atom_Å": 0.15, "wavenumbers_cm-1": "172i 47 78 129 143 180 182 194 212 215 294 330 370 585 683 726 765 776 1189 1222 1341 1372 1391 1401 2740 2925 2939 3020 3023 3031", "structure_Å": "C1 0.00 0.00 3.58; H2 -0.91 0.62 3.50; H3 -0.31 -1.04 3.74; H4 0.60 0.34 4.44; Si5 0.94 0.08 1.95; C6 1.67 2.13 2.35; H7 0.77 2.56 2.82; H8 2.29 1.63 3.11; H9 2.32 2.99 2.06; Cl10 2.84 -0.96 2.55; Ru(s) 1.44 1.55 0.13; Ru(s) 2.82 -0.89 0.05; Ru(s) 0.03 -0.90 0.02"}}, "run_times": ["a search for a fragment's poses with the learned potential PET-MAD (74 atoms): 381 s on 16 vCPUs (AMD EPYC).", "a search for a step's saddles with the learned potential PET-MAD (74 atoms): 740 s on 16 vCPUs (AMD EPYC).", "rev-vdW-DF2 search for a saddle and its ends in our DFT code, with the learned potential PET-MAD choosing the steps (74 atoms): 594 s on 16 vCPUs (Intel Xeon).", "rev-vdW-DF2 relaxation of a slab in our DFT code (64 atoms): 29 s on 16 vCPUs (AMD EPYC).", "rev-vdW-DF2 single point on a slab in our DFT code, with a search for lower electronic states, 3 runs (64 to 74 atoms): 18 to 319 s each on 16 vCPUs (AMD EPYC).", "r²SCAN+rVV10 single point on a slab in our DFT code, with a search for lower electronic states, 2 runs (64 to 74 atoms): 115 to 149 s each on 16 vCPUs (AMD EPYC).", "optB88-vdW single point on a slab in our DFT code, with a search for lower electronic states, 2 runs (64 to 74 atoms): 35 to 69 s each on 16 vCPUs (AMD EPYC).", "RPBE single point on a slab in our DFT code, with a search for lower electronic states, 2 runs (64 to 74 atoms): 31 to 50 s each on 16 vCPUs (AMD EPYC).", "searches for saddles and their ends with a learned potential, and not DFT (74 atoms): 22 s on one shared H100.", "rev-vdW-DF2 force constants of an adsorbate by finite differences in our DFT code, 2 runs (74 atoms): 462 to 516 s each on 16 vCPUs (AMD EPYC)."]}